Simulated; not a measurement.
{"about": "The threshold displacement energy is the least kinetic energy that one atom of a crystal has to be given for a defect to be left behind. It decides which ions and electrons damage the crystal in plasma etching, ion implantation and electron microscopy, and it depends strongly on the direction of the kick. This record gathers one atom's thresholds in all the directions that were calculated, each of which has a record of its own. Simulators of implantation and radiation damage take the mean over directions. The damage may be among any of the crystal's elements, and not only the struck one.", "case": "Si, bonded to 4 Si, in Si (diamond structure)", "method": "Born–Oppenheimer molecular dynamics in r²SCAN, in VASP (plane waves to 300 eV, the PAW files Si, one mean-value k-point, no spin, and Gaussian smearing of 0.1 eV), in a cell of 144 atoms at the lattice constants of r²SCAN. One atom of the relaxed crystal is given the kick, and our own velocity Verlet integrator moves the atoms on VASP's forces. Friction on the half of the atoms that lie farthest from the kick stands in for the rest of the crystal. A trajectory ends once every atom is back on a site of its own element, though not necessarily its first one, or once the damage has stopped changing. In this crystal the damage was watched for twice as long as in others, and wasn't relaxed, so it's read from the last, warm frame. Its thresholds may therefore be too low. In a test with a classical potential, 2 of the 18 vacancies that this rule found healed when they were relaxed, and one became a bond defect. In this crystal's own trajectories, some damage healed only after 0.6 to 1.2 ps, but all 16 of the thresholds' pairs that were followed to about 3 ps lasted. The kick is raised in strides of 20%, or more while no atom gets far, and the first stride that leaves damage is halved. Where an atom first went over 1.8 bonds and came back, at under two thirds of the threshold, the kicks 9.5% on either side are tried too.", "limits": "The nuclei are classical and start at rest, with no thermal or zero-point motion, which would blur the threshold. The electrons stay in their lowest state without spin, so excited states and doping play no part. The cell as a whole is neutral, though a vacancy and an interstitial in it can take opposite charges. Damage counts as lasting if it's still there at the end, however small the barrier to its healing, so much of it may not survive at room temperature. A stronger kick doesn't always leave more damage, and a narrow window of damage can be missed between the kicks that were tried, or below them.", "tests_of_the_method": "The cell's size, the friction and the rules for ending a trajectory were tested without DFT, on 180 thresholds in eight classical models of Si, diamond, SiC, GaN, CdTe, quartz and MgO, against longer runs in cells of about 4,000 atoms with no friction, and with the damage relaxed in both. Of the thresholds for any damage, 60% were the same and 86% within 20%, but 8% differed by over a factor of 1.5, and those for a vacancy and an interstitial did about as well. In the same models a search in steps of 9.5% found a lower window of damage in a tenth of the cases, a median 30% lower. The PAW files' errors at short range are from two free atoms' energy in r²SCAN, in VASP at 400 eV, less that with all electrons, in PySCF. Of 24 relaxed vacancy–interstitial pairs that were drawn at random (in Al2O3, AlN, GaAs, Ge, MgO, Si3N4, SiC, SiGe, SiO2), and run for 0.5 ps at about 250 K, 24 lasted. ", "lab_check": "In tetrahedral semiconductors this method passed its check against measurements. It sets r²SCAN's least threshold for a vacancy and an interstitial, over 10 to 16 directions, against one study's least threshold for each atom, as measured by irradiation with electrons: Si in Si, 10.4 against 12.9 eV (−19%, Loferski and Rappaport, Phys. Rev. 111, 432 (1958)); Ge in Ge, 9.52 against 14.5 eV (−34%, Loferski and Rappaport, Phys. Rev. 111, 432 (1958)); C in diamond, 31.1 against 35 eV (−11%, Phys. Rev. B 14, 3690 (1976)); C in SiC (3C), 18 against 21 eV (−14%, Limoge, C. R. Physique 9, 370 (2008)); As in GaAs, 10.4 against 10 eV (+4%, Barry et al., IEEE Trans. Nucl. Sci. 37, 1726 (1990)); P in InP, 10.4 against 8 eV (+30%, Massarani and Bourgoin, Phys. Rev. B 34, 2470 (1986)); Ga in GaN, 23.7 against 19 eV (+25%, IEEE Trans. Nucl. Sci. (2002)). The median error is 19%, against a pass mark of 25%. Of the 13 pairs whose measured values differ by a factor of 1.5 or more, 11 are in the right order, against a mark of 80%, and the error in their log ratios is 32% of those ratios' size, against a mark of 50%. Our rule for an empty site was changed after InP's first results had been seen. That is 7 of the 14 atoms that were planned, and the rest were left out for their cost and their little use in chips. Indium in InP wasn't among them, as its two measurements disagree (3 to 4 eV, and 6.7), but our 10.4 eV is at least 55% over both, and with 6.7 the pairs' order would just miss its mark. Our damage may be among any element and has to last only a picosecond or less, whereas a measurement is put down to one element, and sees only defects that last far longer.", "crystal_in_r²SCAN": {"name": "Si (diamond structure)", "axes_in_which_directions_are_indexed_Å": {"a": [5.44, 0.0, 0.0], "b": [0.0, 5.44, 0.0], "c": [0.0, 0.0, 5.44]}, "volume_per_atom_Å³": 20.12, "masses_Da": {"Si": 28.08}, "shortest_distance_between_the_supercell's_images_Å": 15.9, "the_struck_atom's_bonds_Å": {"Si": [2.36, 2.36, 2.36, 2.36]}, "the_struck_atom's_Bader_charge": 0.0, "mean_Bader_charges": {"Si": 0.0}}, "against_a_published_calculation": "These means are well under those of a published study by DFT dynamics in the LDA, with a minimal basis, which has 24 eV for any damage and 36 eV for a vacancy and an interstitial (Holmström, Kuronen and Nordlund, Phys. Rev. B 78, 045202 (2008)). The cause of the difference isn't known. It doesn't seem to be the length of our trajectories, since all 16 pairs that we followed to about 3 ps lasted.", "threshold_in_r²SCAN_for_any_lasting_damage": {"least_found": {"eV": 10.4, "direction": "about 3° off [−1 −1 −1], 69° from pointing at a bonded neighbour"}, "mean_over_random_directions": {"eV": 17.9, "standard_error_eV": 1.1, "standard_error_as_percent": 6, "directions": 24}}, "threshold_in_r²SCAN_for_a_vacancy_and_an_interstitial": {"least_found": {"eV": 10.4, "direction": "about 3° off [−1 −1 −1], 69° from pointing at a bonded neighbour"}, "mean_over_random_directions": {"eV": 18.4, "standard_error_eV": 1.3, "standard_error_as_percent": 7, "directions": 24}}, "by_direction_in_r²SCAN": [{"direction": "about 3° off [1 0 0], 52° from pointing at a bonded neighbour", "unit_vector": [0.999, 0.048, 0.021], "for_any_lasting_damage_eV": 15.0, "for_a_vacancy_and_an_interstitial_eV": 16.4}, {"direction": "about 3° off [1 1 1], 3° from pointing at a bonded neighbour", "unit_vector": [0.619, 0.559, 0.552], "for_any_lasting_damage_eV": 12.5, "for_a_vacancy_and_an_interstitial_eV": 12.5}, {"direction": "about 3° off [−1 −1 −1], 69° from pointing at a bonded neighbour", "unit_vector": [-0.619, -0.555, -0.556], "for_any_lasting_damage_eV": 10.4, "for_a_vacancy_and_an_interstitial_eV": 10.4}, {"direction": "about 3° off [1 1 0], 37° from pointing at a bonded neighbour", "unit_vector": [0.737, 0.675, -0.028], "for_any_lasting_damage_eV": 13.7, "for_a_vacancy_and_an_interstitial_eV": 13.7}, {"direction": "about 3° off [2 1 1], 22° from pointing at a bonded neighbour", "unit_vector": [0.845, 0.372, 0.384], "for_any_lasting_damage_eV": 15.0, "for_a_vacancy_and_an_interstitial_eV": 15.0}, {"direction": "about 3° off [−2 −1 −1], 59° from pointing at a bonded neighbour", "unit_vector": [-0.813, -0.447, -0.373], "for_any_lasting_damage_eV": 11.4, "for_a_vacancy_and_an_interstitial_eV": 11.4}, {"direction": "about 3° off [2 1 0], 38° from pointing at a bonded neighbour", "unit_vector": [0.911, 0.411, 0.034], "for_any_lasting_damage_eV": 16.4, "for_a_vacancy_and_an_interstitial_eV": 16.4}, {"direction": "about 3° off [3 1 1], 32° from pointing at a bonded neighbour", "unit_vector": [0.92, 0.251, 0.302], "for_any_lasting_damage_eV": 11.4, "for_a_vacancy_and_an_interstitial_eV": 23.7, "doubts": ["Some of these results are doubtful; see the notes after them."], "notes_on_the_results": {"doubts": ["At 11.9 eV an atom ends 0.86 bonds from its own site, close to where that site would count as empty or not, so the threshold for a vacancy may rest on our choice of that limit.", "The damage at 11.9 eV lies in a narrow window, since the next stronger kick that was tried, 14.3 eV, left none.", "By the limit of 0.8 bonds that other crystals have, the kick of 11.9 eV would count as leaving a close vacancy and interstitial, and their threshold would be 11.4 eV, or 52% under the one given. That one rests on a limit of a whole bond, which this crystal has because its frames are warm."]}}, {"direction": "about 3° off [−3 −1 −1], 57° from pointing at a bonded neighbour", "unit_vector": [-0.925, -0.259, -0.278], "for_any_lasting_damage_eV": 21.6, "for_a_vacancy_and_an_interstitial_eV": 21.6}, {"direction": "about 3° off [2 2 1], 19° from pointing at a bonded neighbour", "unit_vector": [0.671, 0.684, 0.284], "for_any_lasting_damage_eV": 15.0, "for_a_vacancy_and_an_interstitial_eV": 15.0}, {"direction": "random direction 1, along [0.69 1 −0.38], 54° from pointing at a bonded neighbour", "unit_vector": [0.543, 0.784, -0.302], "for_any_lasting_damage_eV": 11.4, "for_a_vacancy_and_an_interstitial_eV": 11.4}, {"direction": "random direction 2, along [−1 0.19 0], 47° from pointing at a bonded neighbour", "unit_vector": [-0.982, 0.189, 0.0], "for_any_lasting_damage_eV": 21.6, "for_a_vacancy_and_an_interstitial_eV": 21.6}, {"direction": "random direction 3, along [−1 −0.48 0.9], 16° from pointing at a bonded neighbour", "unit_vector": [-0.701, -0.335, 0.629], "for_any_lasting_damage_eV": 13.7, "for_a_vacancy_and_an_interstitial_eV": 13.7}, {"direction": "random direction 4, along [−1 −0.52 −0.09], 43° from pointing at a bonded neighbour", "unit_vector": [-0.884, -0.462, -0.078], "for_any_lasting_damage_eV": 34.2, "for_a_vacancy_and_an_interstitial_eV": 34.2}, {"direction": "random direction 5, along [−1 −0.32 −0.49], 54° from pointing at a bonded neighbour", "unit_vector": [-0.863, -0.278, -0.423], "for_any_lasting_damage_eV": 15.0, "for_a_vacancy_and_an_interstitial_eV": 15.0}, {"direction": "random direction 6, along [−0.04 −0.73 1], 35° from pointing at a bonded neighbour", "unit_vector": [-0.028, -0.59, 0.807], "for_any_lasting_damage_eV": 26.0, "for_a_vacancy_and_an_interstitial_eV": 26.0}, {"direction": "random direction 7, along [−0.49 −1 −0.87], 56° from pointing at a bonded neighbour", "unit_vector": [-0.348, -0.707, -0.615], "for_any_lasting_damage_eV": 18.0, "for_a_vacancy_and_an_interstitial_eV": 18.0}, {"direction": "random direction 8, along [0.72 1 0.27], 24° from pointing at a bonded neighbour", "unit_vector": [0.571, 0.792, 0.215], "for_any_lasting_damage_eV": 19.7, "for_a_vacancy_and_an_interstitial_eV": 19.7}, {"direction": "random direction 9, along [1 0.31 −0.38], 56° from pointing at a bonded neighbour", "unit_vector": [0.898, 0.278, -0.34], "for_any_lasting_damage_eV": 16.4, "for_a_vacancy_and_an_interstitial_eV": 16.4}, {"direction": "random direction 10, along [1 0.47 0.85], 16° from pointing at a bonded neighbour", "unit_vector": [0.717, 0.339, 0.609], "for_any_lasting_damage_eV": 13.7, "for_a_vacancy_and_an_interstitial_eV": 13.7}, {"direction": "random direction 11, along [0.29 0 −1], 44° from pointing at a bonded neighbour", "unit_vector": [0.276, -0.002, -0.961], "for_any_lasting_damage_eV": 23.7, "for_a_vacancy_and_an_interstitial_eV": 23.7, "doubts": ["Some of these results are doubtful; see the notes after them."], "notes_on_the_results": {"doubts": ["At 24.8 eV the interstitial went so far that it ends nearer a periodic image of its vacancy than the vacancy itself."]}}, {"direction": "random direction 12, along [0.84 −0.49 −1], 15° from pointing at a bonded neighbour", "unit_vector": [0.604, -0.351, -0.715], "for_any_lasting_damage_eV": 13.7, "for_a_vacancy_and_an_interstitial_eV": 13.7}, {"direction": "random direction 13, along [0.33 0.32 1], 30° from pointing at a bonded neighbour", "unit_vector": [0.297, 0.292, 0.909], "for_any_lasting_damage_eV": 23.7, "for_a_vacancy_and_an_interstitial_eV": 23.7}, {"direction": "random direction 14, along [0.03 −1 0.37], 43° from pointing at a bonded neighbour", "unit_vector": [0.029, -0.937, 0.349], "for_any_lasting_damage_eV": 15.0, "for_a_vacancy_and_an_interstitial_eV": 15.0}, {"direction": "random direction 15, along [0.78 0.26 1], 25° from pointing at a bonded neighbour", "unit_vector": [0.6, 0.202, 0.774], "for_any_lasting_damage_eV": 19.7, "for_a_vacancy_and_an_interstitial_eV": 19.7}, {"direction": "random direction 16, along [−0.6 1 −0.49], 18° from pointing at a bonded neighbour", "unit_vector": [-0.474, 0.792, -0.386], "for_any_lasting_damage_eV": 13.7, "for_a_vacancy_and_an_interstitial_eV": 13.7}, {"direction": "random direction 17, along [0.83 −0.98 −1], 5° from pointing at a bonded neighbour", "unit_vector": [0.508, -0.603, -0.615], "for_any_lasting_damage_eV": 13.7, "for_a_vacancy_and_an_interstitial_eV": 13.7}, {"direction": "random direction 18, along [−1 0.03 0.54], 40° from pointing at a bonded neighbour", "unit_vector": [-0.881, 0.025, 0.473], "for_any_lasting_damage_eV": 23.7, "for_a_vacancy_and_an_interstitial_eV": 34.2, "notes_on_the_results": {"doubts": ["The damage at 24.8 eV lies in a narrow window, since the next stronger kick that was tried, 29.7 eV, left none."]}}, {"direction": "random direction 19, along [−0.33 −0.95 −1], 49° from pointing at a bonded neighbour", "unit_vector": [-0.23, -0.67, -0.706], "for_any_lasting_damage_eV": 11.4, "for_a_vacancy_and_an_interstitial_eV": 11.4}, {"direction": "random direction 20, along [1 0.28 0.54], 26° from pointing at a bonded neighbour", "unit_vector": [0.853, 0.239, 0.463], "for_any_lasting_damage_eV": 19.7, "for_a_vacancy_and_an_interstitial_eV": 19.7}, {"direction": "random direction 21, along [−0.17 −0.23 1], 39° from pointing at a bonded neighbour", "unit_vector": [-0.168, -0.224, 0.96], "for_any_lasting_damage_eV": 19.7, "for_a_vacancy_and_an_interstitial_eV": 19.7}, {"direction": "random direction 22, along [0.77 −1 0.16], 43° from pointing at a bonded neighbour", "unit_vector": [0.603, -0.788, 0.123], "for_any_lasting_damage_eV": 13.7, "for_a_vacancy_and_an_interstitial_eV": 13.7}, {"direction": "random direction 23, along [−0.46 −1 −0.53], 60° from pointing at a bonded neighbour", "unit_vector": [-0.377, -0.817, -0.436], "for_any_lasting_damage_eV": 12.5, "for_a_vacancy_and_an_interstitial_eV": 12.5}, {"direction": "random direction 24, along [1 −0.62 0.12], 43° from pointing at a bonded neighbour", "unit_vector": [0.845, -0.524, 0.105], "for_any_lasting_damage_eV": 16.4, "for_a_vacancy_and_an_interstitial_eV": 16.4}], "structures": {"about": "Lengths are in Å, positions are Cartesian, and atoms are counted from 0.", "primitive_cell": {"symbols": ["Si", "Si"], "cell": [[0.0, 2.72, 2.72], [2.72, 0.0, 2.72], [2.72, 2.72, 0.0]], "positions": [[4.0801, 4.0801, 4.0801], [0.0, 0.0, 0.0]]}, "struck_atom_of_the_primitive_cell": 0, "supercell_in_primitive_vectors": [[-5, 2, 2], [-2, 5, -1], [-1, -2, -2]], "struck_atom_of_the_supercell": {"number": 0, "starts_at": [12.24, -17.68, -4.08]}}, "run_times": ["a leg of a r²SCAN trajectory in VASP, 311 runs (144 atoms): 135 to 4,087 s each on 32 vCPUs (AMD EPYC, Intel Xeon)."]}